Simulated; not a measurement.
{"formula": "Mg2Mn3VS8", "space_group": "C2/m", "property": "relaxed structure and formation energy", "method": {"name": "r²SCAN", "program": "dft", "known_error": "On compounds other than oxides and halides in our tests, it missed measured formation enthalpies by 0.06 eV per atom and volumes by 1.6% on average. Its competing phases and elements may have used any of our builds. Put on one zero, their energies agreed within 0.13 meV per atom in nine of ten, but about one magnetic run in fifty ended in another state."}, "notes": ["A learned potential took the relaxation's first steps, and DFT finished it. No distortion of lower symmetry was looked for, except any that an order of spins or orbitals brings, so the crystal may be unstable against one.", "The hull is built from a list of measured and predicted phases of these elements, in the same method. Most of those were relaxed by a learned potential and then loosely by DFT, which in a few left the potential's cell as it was.", "In our tests the cohesive energies of 22 transition metals missed by 0.4 eV per atom on average, and a compound carries its elements' errors in proportion.", "A label such as Mn1 counts that element's sites, in the structure's order.", "r²SCAN can choose the wrong magnetic order, or give one to a crystal that really has none."], "caution": "Some of these results are doubtful; see the notes after them.", "values": {"formation_energy_eV_per_atom": -1.139, "energy_above_hull_meV_per_atom": 54, "cohesive_energy_eV_per_atom": 4.1, "band_gap_eV": 0.09, "gap_is_direct": false, "least_direct_gap_eV": 0.21, "density_g_per_cm3": 3.18, "volume_Å3_per_atom": 19.44, "magnetic_order": "ferrimagnetic", "kind_of_order_is_decided_in_this_method": true, "net_moment_μB_per_formula_unit": 6.0, "dimensions_of_bonding": 3, "is_polar": false, "nearest_neighbours_Å": {"Mn–S": 2.36, "V–S": 2.42, "Mg–S": 2.43}, "neighbours": {"Mg": "4 S (2 at 2.43, 1 at 2.44 and 1 at 2.45 Å) [MgS₄ tetrahedron, angles 102 to 115°]", "Mn1": "6 S (4 at 2.36 and 2 at 2.68 Å) [MnS₆ octahedron, uneven bonds, angles 85 to 95°]", "Mn2": "6 S (2 at 2.36, 2 at 2.41 and 2 at 2.67 Å) [MnS₆ octahedron, uneven bonds, angles 82 to 98°]", "V": "6 S (4 at 2.42 and 2 at 2.48 Å) [VS₆ octahedron, angles 85 to 95°]", "S1": "2 Mn at 2.41 Å, 1 Mg at 2.45 Å and 1 V at 2.48 Å", "S2": "3 Mn (2 at 2.36 and 1 at 2.68 Å) and 1 Mg at 2.44 Å", "S3": "2 Mn at 2.36 and 2.67 Å, 1 V at 2.42 Å and 1 Mg at 2.43 Å"}, "shortest_distances_of_other_pairs_Å": {"Mn–V": 3.49, "Mn–Mn": 3.51}, "lowest_mixture_of_other_formulas": [{"formula": "MgS", "space_group": "Fm-3m", "share_of_atoms": 0.286, "formation_energy_eV_per_atom": -1.677, "structure_is_from": "the Materials Project"}, {"formula": "MnS2", "space_group": "P-3m1", "share_of_atoms": 0.268, "formation_energy_eV_per_atom": -0.782, "structure_is_by_analogy": true}, {"formula": "MnV4S8", "space_group": "P-1", "share_of_atoms": 0.232, "formation_energy_eV_per_atom": -1.138, "structure_is_by_analogy": true}, {"formula": "MnS", "space_group": "F-43m", "share_of_atoms": 0.214, "formation_energy_eV_per_atom": -1.12, "structure_is_from": "the Materials Project"}], "energy_above_that_mixture_meV_per_atom": 54}, "structure": {"cell": {"a": 13.082, "b": 7.029, "c": 6.986, "beta": 122.07}, "sites": [["Mg", "4i", 0.3711, 0, 0.1139], ["Mn", "2a", 0, 0, 0], ["Mn", "4f", 0.25, 0.25, 0.5], ["V", "2c", 0, 0, 0.5], ["S", "4i", 0.2237, 0, 0.7061], ["S", "4i", 0.2413, 0, 0.2664], ["S", "8j", 0.0093, 0.2322, 0.253]], "relaxed_in": "r²SCAN", "before_relaxation": {"source": "a calculated one from the Materials Project", "space_group": "R-3m", "cell": {"a": 7.262, "c": 17.812}, "sites": [["Mg", "6c", 0, 0, 0.3749], ["Mn", "9d", 0.5, 0, 0.5], ["V", "3a", 0, 0, 0], ["S", "6c", 0, 0, 0.2379], ["S", "18h", 0.1501, 0.8499, 0.0867]]}}, "notes_on_the_results": {"notes": ["The crystal's relaxation began in space group R-3m with 14 atoms in the primitive cell, and didn't keep that symmetry.", "Through its 4 S, Mg shares corners with 9 Mn and 3 V. Through its 6 S, each Mn shares edges with 4 Mn and 2 V, and corners with 6 Mg. Through its 6 S, V shares edges with 6 Mn, and corners with 6 Mg.", "The formation energy is relative to hcp Mg, antiferromagnetic δ-Mn (lower in r²SCAN than its usual form), bcc V and orthorhombic S₈.", "The MnS in the mixture lies 45 meV per atom below its usual form, which is in space group Fm-3m (COD 9008675).", "Another structure of this formula, one from the Materials Project in space group R-3m, lies 5 meV per atom above the crystal, which counts as a tie, and has nearly the same volume.", "Against the structure on which the magnetic orders were first compared, the lowest one's relaxation strains the crystal by up to 7.6% and shifts atoms by up to 0.14 Å.", "The band gap is indirect, from a point near k = (0.11, 0.01, −0.28) to a point near k = (0.03, 0.49, −0.47). Both edges of the gap belong to the majority spin. The least direct gap within one spin lies at a point near k = (0.03, 0.47, −0.47). Here k is in the reciprocal axes of the conventional cell.", "Calculated moments can open a gap as narrow as this crystal's in one that is really a metal, as r²SCAN's do in TaSe₂, though a real gap may also be wider."]}, "run_times": {"relaxation_and_ground_state": ["The learned potential PET-OMat, first guess at the structure, which DFT may not use (14 atoms): 8 s on 4 vCPUs (Intel Xeon).", "r²SCAN single point (14 atoms, 50 k-points, spin-polarised): 15 s on 4 vCPUs (AMD EPYC).", "r²SCAN single point, 11 runs (spin-polarised): from 10 s (14 atoms, 6×6×6 k-mesh, light settings) to 50 s (28 atoms, 108 k-points, light settings) on 16 vCPUs (AMD EPYC), summing to 4.5 min.", "r²SCAN relaxation, 4 runs (14 atoms, spin-polarised): from 15 s (72 k-points, 2 steps) to 39 s (5×5×5 k-mesh, 9 steps) on 16 vCPUs (AMD EPYC), summing to 1.7 min.", "r²SCAN single point (14 atoms, 6×6×6 k-mesh, spin-polarised, light settings): 16 s on 16 vCPUs (AMD EPYC).", "r²SCAN single point with band energies, 4 runs (14 atoms, 144 k-points, spin-polarised): from 23 s (bands at 30 k-points) to 36 s (bands at 144 k-points) on 16 vCPUs (AMD EPYC), summing to 1.8 min.", "Together these used 2.2 vCPU-hours."]}}